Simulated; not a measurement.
{"series": "A molecule breaks one of a surface atom's bonds (the etchant: HF; the surface: β-Si₃N₄(0001) with 6.0 OH and 6.0 NH per nm²; the site: 1; the bond: to *N (a back bond); the atom's end groups: F₂; the atom's bonds to the solid: 2; the earlier steps: 1 × HF)", "what_changes": "the proton's relay", "about": "These values are gathered from the members' own records, and the series may have further members that aren't given here. A pair of members is compared in the methods that have both. The methods disagree on it if two put it in opposite orders, each by more than any stated margin, and it's otherwise too close to tell if one is within that margin. Signs are counted likewise. A percentage is null where the mean size is within the margin. Agreement between methods doesn't show that they're right.", "quantities": [{"quantity": "the barrier from the lowest earlier minimum on the surface to the saddle, in eV", "methods_and_checks": [{"for": ["HF"], "about": "Plane-wave PAW DFT on slabs in VASP 6.6.1, with no zero-point terms. A learned potential proposed the structures, r²SCAN+rVV10 converged them, and any other method is a single point on those. Where 17 saddles from the same search were set against experiments, mostly for small molecules on silicon and metals, r²SCAN+rVV10's energy from the gas was off by 0.38 eV on average (70% of their mean size), and too low in 16. Against seven measured activation energies of eliminations from silanes, halodisilanes and germanes in the gas, r²SCAN+rVV10 with zero-point terms was off by 0.18 eV on average (8%), and missed our mark on the changes between like reactions (0.28 eV off, or about 100% of their mean size). On those molecules ωB97M-V (7%) and CCSD(T) (5%) met our marks. The highest step of one atom's removal didn't predict the measured activation energies of eight whole etches of Si and SiO₂, and missed our mark. Three of those, all by halogens or their atoms, had a stage for which no path to a stable product was found, and the other five were off by 0.8 eV on average (about 80%). These checks, and any counts of repeated searches, are from calculations in our DFT code, another code. The quickest 26 of 28 steps that were searched afresh in both codes had the same sort of outcome, though in one a search found only a part of the path. Their r²SCAN+rVV10 barriers and other energies differed by a mean 0.018 eV (under 2%), and by at most 0.05 eV but for two reaction energies (0.13 and 0.28 eV), whose searches probably found different products. The other 2 weren't compared. RPBE has no dispersion term, so can put a state that dispersion binds, as it does a large adsorbed molecule, far too high. The methods' agreement is therefore also counted without it. A value “on a cluster” is a hybrid's on the slab, corrected to the named method on a cluster that is cut from it, and so isn't independent of that hybrid's."}, {"for": ["H₂O", "NH₃", "none"], "about": "Plane-wave PAW DFT on slabs in VASP 6.6.1, with no zero-point terms. A learned potential proposed the structures, r²SCAN+rVV10 converged them, and any other method is a single point on those. Where 17 saddles from the same search were set against experiments, mostly for small molecules on silicon and metals, r²SCAN+rVV10's energy from the gas was off by 0.38 eV on average (70% of their mean size), and too low in 16. Against seven measured activation energies of eliminations from silanes, halodisilanes and germanes in the gas, r²SCAN+rVV10 with zero-point terms was off by 0.18 eV on average (8%), and missed our mark on the changes between like reactions (0.28 eV off, or about 100% of their mean size). On those molecules ωB97M-V (7%) and CCSD(T) (5%) met our marks. The highest step of one atom's removal didn't predict the measured activation energies of eight whole etches of Si and SiO₂, and missed our mark. Three of those, all by halogens or their atoms, had a stage for which no path to a stable product was found, and the other five were off by 0.8 eV on average (about 80%). These checks, and any counts of repeated searches, are from calculations in our DFT code, another code. The quickest 26 of 28 steps that were searched afresh in both codes had the same sort of outcome, though in one a search found only a part of the path. Their r²SCAN+rVV10 barriers and other energies differed by a mean 0.018 eV (under 2%), and by at most 0.05 eV but for two reaction energies (0.13 and 0.28 eV), whose searches probably found different products. The other 2 weren't compared. RPBE has no dispersion term, so can put a state that dispersion binds, as it does a large adsorbed molecule, far too high. The methods' agreement is therefore also counted without it."}]}, {"quantity": "the largest rise on the whole way from the reactants to the products, any desorption included, in eV", "methods_and_checks": [{"for": ["HF"], "about": "Plane-wave PAW DFT on slabs in VASP 6.6.1, with no zero-point terms. A learned potential proposed the structures, r²SCAN+rVV10 converged them, and any other method is a single point on those. Where 17 saddles from the same search were set against experiments, mostly for small molecules on silicon and metals, r²SCAN+rVV10's energy from the gas was off by 0.38 eV on average (70% of their mean size), and too low in 16. Against seven measured activation energies of eliminations from silanes, halodisilanes and germanes in the gas, r²SCAN+rVV10 with zero-point terms was off by 0.18 eV on average (8%), and missed our mark on the changes between like reactions (0.28 eV off, or about 100% of their mean size). On those molecules ωB97M-V (7%) and CCSD(T) (5%) met our marks. The highest step of one atom's removal didn't predict the measured activation energies of eight whole etches of Si and SiO₂, and missed our mark. Three of those, all by halogens or their atoms, had a stage for which no path to a stable product was found, and the other five were off by 0.8 eV on average (about 80%). These checks, and any counts of repeated searches, are from calculations in our DFT code, another code. The quickest 26 of 28 steps that were searched afresh in both codes had the same sort of outcome, though in one a search found only a part of the path. Their r²SCAN+rVV10 barriers and other energies differed by a mean 0.018 eV (under 2%), and by at most 0.05 eV but for two reaction energies (0.13 and 0.28 eV), whose searches probably found different products. The other 2 weren't compared. RPBE has no dispersion term, so can put a state that dispersion binds, as it does a large adsorbed molecule, far too high. The methods' agreement is therefore also counted without it. A value “on a cluster” is a hybrid's on the slab, corrected to the named method on a cluster that is cut from it, and so isn't independent of that hybrid's."}, {"for": ["H₂O", "NH₃", "none"], "about": "Plane-wave PAW DFT on slabs in VASP 6.6.1, with no zero-point terms. A learned potential proposed the structures, r²SCAN+rVV10 converged them, and any other method is a single point on those. Where 17 saddles from the same search were set against experiments, mostly for small molecules on silicon and metals, r²SCAN+rVV10's energy from the gas was off by 0.38 eV on average (70% of their mean size), and too low in 16. Against seven measured activation energies of eliminations from silanes, halodisilanes and germanes in the gas, r²SCAN+rVV10 with zero-point terms was off by 0.18 eV on average (8%), and missed our mark on the changes between like reactions (0.28 eV off, or about 100% of their mean size). On those molecules ωB97M-V (7%) and CCSD(T) (5%) met our marks. The highest step of one atom's removal didn't predict the measured activation energies of eight whole etches of Si and SiO₂, and missed our mark. Three of those, all by halogens or their atoms, had a stage for which no path to a stable product was found, and the other five were off by 0.8 eV on average (about 80%). These checks, and any counts of repeated searches, are from calculations in our DFT code, another code. The quickest 26 of 28 steps that were searched afresh in both codes had the same sort of outcome, though in one a search found only a part of the path. Their r²SCAN+rVV10 barriers and other energies differed by a mean 0.018 eV (under 2%), and by at most 0.05 eV but for two reaction energies (0.13 and 0.28 eV), whose searches probably found different products. The other 2 weren't compared. RPBE has no dispersion term, so can put a state that dispersion binds, as it does a large adsorbed molecule, far too high. The methods' agreement is therefore also counted without it."}]}, {"quantity": "the saddle's energy from the gas, in eV", "methods_and_checks": [{"for": ["HF"], "about": "Plane-wave PAW DFT on slabs in VASP 6.6.1, with no zero-point terms. A learned potential proposed the structures, r²SCAN+rVV10 converged them, and any other method is a single point on those. Where 17 saddles from the same search were set against experiments, mostly for small molecules on silicon and metals, r²SCAN+rVV10's energy from the gas was off by 0.38 eV on average (70% of their mean size), and too low in 16. Against seven measured activation energies of eliminations from silanes, halodisilanes and germanes in the gas, r²SCAN+rVV10 with zero-point terms was off by 0.18 eV on average (8%), and missed our mark on the changes between like reactions (0.28 eV off, or about 100% of their mean size). On those molecules ωB97M-V (7%) and CCSD(T) (5%) met our marks. The highest step of one atom's removal didn't predict the measured activation energies of eight whole etches of Si and SiO₂, and missed our mark. Three of those, all by halogens or their atoms, had a stage for which no path to a stable product was found, and the other five were off by 0.8 eV on average (about 80%). These checks, and any counts of repeated searches, are from calculations in our DFT code, another code. The quickest 26 of 28 steps that were searched afresh in both codes had the same sort of outcome, though in one a search found only a part of the path. Their r²SCAN+rVV10 barriers and other energies differed by a mean 0.018 eV (under 2%), and by at most 0.05 eV but for two reaction energies (0.13 and 0.28 eV), whose searches probably found different products. The other 2 weren't compared. RPBE has no dispersion term, so can put a state that dispersion binds, as it does a large adsorbed molecule, far too high. The methods' agreement is therefore also counted without it. A value “on a cluster” is a hybrid's on the slab, corrected to the named method on a cluster that is cut from it, and so isn't independent of that hybrid's."}, {"for": ["H₂O", "NH₃", "none"], "about": "Plane-wave PAW DFT on slabs in VASP 6.6.1, with no zero-point terms. A learned potential proposed the structures, r²SCAN+rVV10 converged them, and any other method is a single point on those. Where 17 saddles from the same search were set against experiments, mostly for small molecules on silicon and metals, r²SCAN+rVV10's energy from the gas was off by 0.38 eV on average (70% of their mean size), and too low in 16. Against seven measured activation energies of eliminations from silanes, halodisilanes and germanes in the gas, r²SCAN+rVV10 with zero-point terms was off by 0.18 eV on average (8%), and missed our mark on the changes between like reactions (0.28 eV off, or about 100% of their mean size). On those molecules ωB97M-V (7%) and CCSD(T) (5%) met our marks. The highest step of one atom's removal didn't predict the measured activation energies of eight whole etches of Si and SiO₂, and missed our mark. Three of those, all by halogens or their atoms, had a stage for which no path to a stable product was found, and the other five were off by 0.8 eV on average (about 80%). These checks, and any counts of repeated searches, are from calculations in our DFT code, another code. The quickest 26 of 28 steps that were searched afresh in both codes had the same sort of outcome, though in one a search found only a part of the path. Their r²SCAN+rVV10 barriers and other energies differed by a mean 0.018 eV (under 2%), and by at most 0.05 eV but for two reaction energies (0.13 and 0.28 eV), whose searches probably found different products. The other 2 weren't compared. RPBE has no dispersion term, so can put a state that dispersion binds, as it does a large adsorbed molecule, far too high. The methods' agreement is therefore also counted without it."}]}, {"quantity": "the adsorption energy, in eV", "methods_and_checks": [{"for": ["HF"], "about": "Plane-wave PAW DFT on slabs in VASP 6.6.1, with no zero-point terms. A learned potential proposed the structures, r²SCAN+rVV10 converged them, and any other method is a single point on those. Where 17 saddles from the same search were set against experiments, mostly for small molecules on silicon and metals, r²SCAN+rVV10's energy from the gas was off by 0.38 eV on average (70% of their mean size), and too low in 16. Against seven measured activation energies of eliminations from silanes, halodisilanes and germanes in the gas, r²SCAN+rVV10 with zero-point terms was off by 0.18 eV on average (8%), and missed our mark on the changes between like reactions (0.28 eV off, or about 100% of their mean size). On those molecules ωB97M-V (7%) and CCSD(T) (5%) met our marks. The highest step of one atom's removal didn't predict the measured activation energies of eight whole etches of Si and SiO₂, and missed our mark. Three of those, all by halogens or their atoms, had a stage for which no path to a stable product was found, and the other five were off by 0.8 eV on average (about 80%). These checks, and any counts of repeated searches, are from calculations in our DFT code, another code. The quickest 26 of 28 steps that were searched afresh in both codes had the same sort of outcome, though in one a search found only a part of the path. Their r²SCAN+rVV10 barriers and other energies differed by a mean 0.018 eV (under 2%), and by at most 0.05 eV but for two reaction energies (0.13 and 0.28 eV), whose searches probably found different products. The other 2 weren't compared. RPBE has no dispersion term, so can put a state that dispersion binds, as it does a large adsorbed molecule, far too high. The methods' agreement is therefore also counted without it. A value “on a cluster” is a hybrid's on the slab, corrected to the named method on a cluster that is cut from it, and so isn't independent of that hybrid's."}, {"for": ["H₂O", "NH₃", "none"], "about": "Plane-wave PAW DFT on slabs in VASP 6.6.1, with no zero-point terms. A learned potential proposed the structures, r²SCAN+rVV10 converged them, and any other method is a single point on those. Where 17 saddles from the same search were set against experiments, mostly for small molecules on silicon and metals, r²SCAN+rVV10's energy from the gas was off by 0.38 eV on average (70% of their mean size), and too low in 16. Against seven measured activation energies of eliminations from silanes, halodisilanes and germanes in the gas, r²SCAN+rVV10 with zero-point terms was off by 0.18 eV on average (8%), and missed our mark on the changes between like reactions (0.28 eV off, or about 100% of their mean size). On those molecules ωB97M-V (7%) and CCSD(T) (5%) met our marks. The highest step of one atom's removal didn't predict the measured activation energies of eight whole etches of Si and SiO₂, and missed our mark. Three of those, all by halogens or their atoms, had a stage for which no path to a stable product was found, and the other five were off by 0.8 eV on average (about 80%). These checks, and any counts of repeated searches, are from calculations in our DFT code, another code. The quickest 26 of 28 steps that were searched afresh in both codes had the same sort of outcome, though in one a search found only a part of the path. Their r²SCAN+rVV10 barriers and other energies differed by a mean 0.018 eV (under 2%), and by at most 0.05 eV but for two reaction energies (0.13 and 0.28 eV), whose searches probably found different products. The other 2 weren't compared. RPBE has no dispersion term, so can put a state that dispersion binds, as it does a large adsorbed molecule, far too high. The methods' agreement is therefore also counted without it."}], "members": [{"member": "HF", "note": "Its own record lists a doubt. On its path the second molecule reacts by itself, and relays no proton, and the first only takes its place afterwards. In its product the site's dative bond has parted too.", "r²SCAN+rVV10": -1.36, "HSE06-D3(BJ)": -1.21, "rev-vdW-DF2": -1.26, "RPBE": -0.77, "ωB97M-V on a cluster": -1.16}, {"member": "H₂O", "note": "Its own record lists a doubt.", "r²SCAN+rVV10": -1.52, "HSE06-D3(BJ)": -1.4, "rev-vdW-DF2": -1.44, "RPBE": -0.88}, {"member": "NH₃", "note": "Its own record lists a doubt. Its path starts with one bond already parted, for which no saddle was located. In its adsorbed complex a proton is shared or has passed to a base.", "r²SCAN+rVV10": -1.91, "HSE06-D3(BJ)": -1.75, "rev-vdW-DF2": -1.83, "RPBE": -1.07}, {"member": "none", "note": "Its own record lists a doubt.", "r²SCAN+rVV10": -0.75, "HSE06-D3(BJ)": -0.65, "rev-vdW-DF2": -0.68, "RPBE": -0.38}], "agreement": {"margin": 0.03, "all methods but RPBE and ωB97M-V on a cluster": {"on_each_member's_sign": {"agree": 4, "disagree": 0}, "on_each_pair's_order": {"agree": 6, "disagree": 0}}, "all methods": {"on_each_member's_sign": {"agree": 4, "disagree": 0}, "on_each_pair's_order": {"agree": 6, "disagree": 0}}, "HSE06-D3(BJ) against r²SCAN+rVV10": {"on_each_member's_sign": {"agree": 4, "disagree": 0}, "on_each_pair's_order": {"agree": 6, "disagree": 0}, "mean_difference": 0.133, "mean_absolute_difference_as_percent_of_the_mean_size": 9.6, "mean_absolute_difference_in_changes_between_members_as_percent_of_their_mean_size": 5.8}, "rev-vdW-DF2 against r²SCAN+rVV10": {"on_each_member's_sign": {"agree": 4, "disagree": 0}, "on_each_pair's_order": {"agree": 6, "disagree": 0}, "mean_difference": 0.0825, "mean_absolute_difference_as_percent_of_the_mean_size": 6.0, "mean_absolute_difference_in_changes_between_members_as_percent_of_their_mean_size": 2.5}, "RPBE against r²SCAN+rVV10": {"on_each_member's_sign": {"agree": 4, "disagree": 0}, "on_each_pair's_order": {"agree": 6, "disagree": 0}, "mean_difference": 0.61, "mean_absolute_difference_as_percent_of_the_mean_size": 44.0, "mean_absolute_difference_in_changes_between_members_as_percent_of_their_mean_size": 40.1}}}, {"quantity": "the reaction energy, in eV", "methods_and_checks": [{"for": ["HF"], "about": "Plane-wave PAW DFT on slabs in VASP 6.6.1, with no zero-point terms. A learned potential proposed the structures, r²SCAN+rVV10 converged them, and any other method is a single point on those. Where 17 saddles from the same search were set against experiments, mostly for small molecules on silicon and metals, r²SCAN+rVV10's energy from the gas was off by 0.38 eV on average (70% of their mean size), and too low in 16. Against seven measured activation energies of eliminations from silanes, halodisilanes and germanes in the gas, r²SCAN+rVV10 with zero-point terms was off by 0.18 eV on average (8%), and missed our mark on the changes between like reactions (0.28 eV off, or about 100% of their mean size). On those molecules ωB97M-V (7%) and CCSD(T) (5%) met our marks. The highest step of one atom's removal didn't predict the measured activation energies of eight whole etches of Si and SiO₂, and missed our mark. Three of those, all by halogens or their atoms, had a stage for which no path to a stable product was found, and the other five were off by 0.8 eV on average (about 80%). These checks, and any counts of repeated searches, are from calculations in our DFT code, another code. The quickest 26 of 28 steps that were searched afresh in both codes had the same sort of outcome, though in one a search found only a part of the path. Their r²SCAN+rVV10 barriers and other energies differed by a mean 0.018 eV (under 2%), and by at most 0.05 eV but for two reaction energies (0.13 and 0.28 eV), whose searches probably found different products. The other 2 weren't compared. RPBE has no dispersion term, so can put a state that dispersion binds, as it does a large adsorbed molecule, far too high. The methods' agreement is therefore also counted without it. A value “on a cluster” is a hybrid's on the slab, corrected to the named method on a cluster that is cut from it, and so isn't independent of that hybrid's. A relay comes back unchanged, so it can't change this energy. Any differences here only show which forms of the surface and the product each case's search found."}, {"for": ["H₂O", "NH₃", "none"], "about": "Plane-wave PAW DFT on slabs in VASP 6.6.1, with no zero-point terms. A learned potential proposed the structures, r²SCAN+rVV10 converged them, and any other method is a single point on those. Where 17 saddles from the same search were set against experiments, mostly for small molecules on silicon and metals, r²SCAN+rVV10's energy from the gas was off by 0.38 eV on average (70% of their mean size), and too low in 16. Against seven measured activation energies of eliminations from silanes, halodisilanes and germanes in the gas, r²SCAN+rVV10 with zero-point terms was off by 0.18 eV on average (8%), and missed our mark on the changes between like reactions (0.28 eV off, or about 100% of their mean size). On those molecules ωB97M-V (7%) and CCSD(T) (5%) met our marks. The highest step of one atom's removal didn't predict the measured activation energies of eight whole etches of Si and SiO₂, and missed our mark. Three of those, all by halogens or their atoms, had a stage for which no path to a stable product was found, and the other five were off by 0.8 eV on average (about 80%). These checks, and any counts of repeated searches, are from calculations in our DFT code, another code. The quickest 26 of 28 steps that were searched afresh in both codes had the same sort of outcome, though in one a search found only a part of the path. Their r²SCAN+rVV10 barriers and other energies differed by a mean 0.018 eV (under 2%), and by at most 0.05 eV but for two reaction energies (0.13 and 0.28 eV), whose searches probably found different products. The other 2 weren't compared. RPBE has no dispersion term, so can put a state that dispersion binds, as it does a large adsorbed molecule, far too high. The methods' agreement is therefore also counted without it. A relay comes back unchanged, so it can't change this energy. Any differences here only show which forms of the surface and the product each case's search found."}], "members": [{"member": "HF", "note": "Its own record lists a doubt. On its path the second molecule reacts by itself, and relays no proton, and the first only takes its place afterwards. It's to the lowest product found. The path's own is -1.70 eV in r²SCAN+rVV10. The lowest product also has Si85–N99 parted, which its energy includes.", "r²SCAN+rVV10": -1.81, "HSE06-D3(BJ)": -1.58, "rev-vdW-DF2": -1.61, "RPBE": -1.78}, {"member": "H₂O", "note": "Its own record lists a doubt. It's to the lowest product found, which is at another bond or site than the path. The path's own is -0.90 eV in r²SCAN+rVV10. The lowest product also has Si85–N99 parted, which its energy includes.", "r²SCAN+rVV10": -1.81, "HSE06-D3(BJ)": -1.58, "rev-vdW-DF2": -1.61, "RPBE": -1.78}, {"member": "NH₃", "note": "Its own record lists a doubt. In its adsorbed complex a proton is shared or has passed to a base. It's to the lowest product found, which is at another bond or site than the path. The path's own is -0.90 eV in r²SCAN+rVV10. The lowest product also has Si85–N99 parted, which its energy includes.", "r²SCAN+rVV10": -1.81, "HSE06-D3(BJ)": -1.58, "rev-vdW-DF2": -1.61, "RPBE": -1.78}, {"member": "none", "note": "Its own record lists a doubt. It's to the lowest product found, which is at another bond or site than the path. The path's own is -1.06 eV in r²SCAN+rVV10. The lowest product also has Si85–N99 parted, which its energy includes.", "r²SCAN+rVV10": -1.81, "HSE06-D3(BJ)": -1.58, "rev-vdW-DF2": -1.61, "RPBE": -1.78}], "agreement": {"margin": 0.03, "all methods but RPBE": {"on_each_member's_sign": {"agree": 4, "disagree": 0}, "on_each_pair's_order": {"agree": 0, "disagree": 0, "too_close_to_tell": 6}}, "all methods": {"on_each_member's_sign": {"agree": 4, "disagree": 0}, "on_each_pair's_order": {"agree": 0, "disagree": 0, "too_close_to_tell": 6}}, "HSE06-D3(BJ) against r²SCAN+rVV10": {"on_each_member's_sign": {"agree": 4, "disagree": 0}, "on_each_pair's_order": {"agree": 0, "disagree": 0, "too_close_to_tell": 6}, "mean_difference": 0.23, "mean_absolute_difference_as_percent_of_the_mean_size": 12.7, "mean_absolute_difference_in_changes_between_members_as_percent_of_their_mean_size": null}, "rev-vdW-DF2 against r²SCAN+rVV10": {"on_each_member's_sign": {"agree": 4, "disagree": 0}, "on_each_pair's_order": {"agree": 0, "disagree": 0, "too_close_to_tell": 6}, "mean_difference": 0.2, "mean_absolute_difference_as_percent_of_the_mean_size": 11.0, "mean_absolute_difference_in_changes_between_members_as_percent_of_their_mean_size": null}, "RPBE against r²SCAN+rVV10": {"on_each_member's_sign": {"agree": 4, "disagree": 0}, "on_each_pair's_order": {"agree": 0, "disagree": 0, "too_close_to_tell": 6}, "mean_difference": 0.03, "mean_absolute_difference_as_percent_of_the_mean_size": 1.7, "mean_absolute_difference_in_changes_between_members_as_percent_of_their_mean_size": null}}}]}